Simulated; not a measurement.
{"formula": "VMo2Te6", "space_group": "C2/m", "property": "Bader charges", "method": {"name": "r²SCAN+rVV10, with Bader's analysis of the density", "program": "our DFT code", "known_error": "In our tests on over 100 crystals, our DFT code's and VASP's mean charges of an element differed by 0.01 e in the median, and by about 0.3 e at most, in perchlorates, where our DFT code's match a calculation with all the electrons."}, "notes": ["Sites are numbered by element in the order of the structure's list, and are given only where an element's atoms differ by 0.05 e or more.", "A Bader charge is not an oxidation state: in a salt it's usually smaller, and in an alloy it also counts how the atoms share the space.", "Our own script averages the atoms' charges, and gives any maximum of the density on a bond between two like atoms of a non-metal or metalloid to those atoms.", "Electrons between the atoms, as in an electride, count as an atom's unless the density has a maximum there.", "The values leave out spin–orbit coupling.", "The remaining notes are on the crystal's structure and ground state.", "r²SCAN+rVV10 can give a metal moments that are too large, or that the real one lacks, and can choose the wrong order."], "values": {"mean_charges_e": {"V": 1.11, "Mo": 0.65, "Te": -0.4}, "charges_of_unlike_sites_e": {"Te1": -0.26, "Te2": -0.42, "Te3": -0.53}, "mean_basin_volumes_Å3": {"V": 11.8, "Mo": 15.5, "Te": 32.2}}, "structure": {"cell": {"a": 17.554, "b": 3.441, "c": 8.172, "beta": 107.07}, "sites": [["V", "2a", 0, 0, 0], ["Mo", "4i", 0.3105, 0, 0.6098], ["Te", "4i", 0.1571, 0, 0.6128], ["Te", "4i", 0.1654, 0, 0.1074], ["Te", "4i", 0.482, 0, 0.7356]], "relaxed_in": "r²SCAN+rVV10", "starting_structure": "a calculated one from the Alexandria database"}, "ground_state": {"method": "r²SCAN+rVV10", "program": "our DFT code", "energy_above_hull_meV_per_atom": 81, "magnetic_order": "antiferromagnetic"}, "run_times": {"this_property": ["Our DFT code, r²SCAN+rVV10 single point with Bader charges (18 atoms, 200 k-points, spin-polarised): 2.6 min on 16 vCPUs (AMD EPYC)."]}}